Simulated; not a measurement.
{"series": "Responses to fields and strains: ZrO2 with 2 Y on cation sites, 1 anion vacancy and n uncompensated anion vacancies, in a cell of 32 formula units, stress-free", "what_changes": "the number n", "about": "These values are gathered from the members' own records, and the series may have further members that aren't given here. A pair of members is compared in the methods that have both. The methods disagree on it if two put it in opposite orders, each by more than any stated margin, and it's otherwise too close to tell if one is within that margin. Signs are counted likewise. A percentage is null where the mean size is within the margin. Agreement between methods doesn't show that they're right.", "quantities": [{"quantity": "the polar phase's mean static permittivity", "methods_and_checks": ["DFT, for one domain at 0 K, from structures that the learned potential PET-MAD proposed. Each functional has its own relaxations. Against measurements, the static permittivity of stress-free cells in r²SCAN+rVV10 had errors of −31 to +145% (8 values) in HfO2 and its alloys and −11 to +27% (6 values) in ZrO2 and its alloys."], "members": [{"member": "n = 0 (Zr30Y2O63)", "r²SCAN+rVV10": 25.3, "r²SCAN": 26.0, "PBEsol": 26.5, "LDA": 25.0, "HSE06": 25.0}, {"member": "n = 1 (Zr30Y2O62)", "r²SCAN+rVV10": 26.0, "r²SCAN": 26.6, "PBEsol": 27.4, "LDA": 26.1, "HSE06": 25.5}, {"member": "n = 2 (Zr30Y2O61)", "r²SCAN+rVV10": 25.7, "r²SCAN": 26.5, "PBEsol": 27.1, "LDA": 25.4, "HSE06": 25.4}], "agreement": {"margin": 0.3, "all methods": {"on_each_member's_sign": {"agree": 3, "disagree": 0}, "on_each_pair's_order": {"agree": 2, "disagree": 0, "too_close_to_tell": 1}}, "r²SCAN against r²SCAN+rVV10": {"on_each_member's_sign": {"agree": 3, "disagree": 0}, "on_each_pair's_order": {"agree": 2, "disagree": 0, "too_close_to_tell": 1}, "mean_difference": 0.7, "mean_absolute_difference_as_percent_of_the_mean_size": 2.7, "mean_absolute_difference_in_changes_between_members_as_percent_of_their_mean_size": 28.6}, "PBEsol against r²SCAN+rVV10": {"on_each_member's_sign": {"agree": 3, "disagree": 0}, "on_each_pair's_order": {"agree": 2, "disagree": 0, "too_close_to_tell": 1}, "mean_difference": 1.33, "mean_absolute_difference_as_percent_of_the_mean_size": 5.2, "mean_absolute_difference_in_changes_between_members_as_percent_of_their_mean_size": 28.6}, "LDA against r²SCAN+rVV10": {"on_each_member's_sign": {"agree": 3, "disagree": 0}, "on_each_pair's_order": {"agree": 2, "disagree": 0, "too_close_to_tell": 1}, "mean_difference": -0.167, "mean_absolute_difference_as_percent_of_the_mean_size": 0.9, "mean_absolute_difference_in_changes_between_members_as_percent_of_their_mean_size": 57.1}, "HSE06 against r²SCAN+rVV10": {"on_each_member's_sign": {"agree": 3, "disagree": 0}, "on_each_pair's_order": {"agree": 2, "disagree": 0, "too_close_to_tell": 1}, "mean_difference": -0.367, "mean_absolute_difference_as_percent_of_the_mean_size": 1.4, "mean_absolute_difference_in_changes_between_members_as_percent_of_their_mean_size": 28.6}}}, {"quantity": "the polar phase's e33, in C/m²", "methods_and_checks": ["DFT, for one domain at 0 K, from structures that the learned potential PET-MAD proposed. Each functional has its own relaxations. Signs are for an axis along the polarisation, as counted from the fluorite structure. This quantity wasn't checked against measurements in HfO2 or ZrO2."], "members": [{"member": "n = 0 (Zr30Y2O63)", "r²SCAN+rVV10": -1.52, "r²SCAN": -1.31, "PBEsol": -1.39, "LDA": -1.63, "HSE06": -1.2}, {"member": "n = 1 (Zr30Y2O62)", "r²SCAN+rVV10": -1.61, "r²SCAN": -1.37, "PBEsol": -1.49, "LDA": -1.71, "HSE06": -1.22}, {"member": "n = 2 (Zr30Y2O61)", "r²SCAN+rVV10": -1.7, "r²SCAN": -1.5, "PBEsol": -1.59, "LDA": -1.83, "HSE06": -1.37}], "agreement": {"margin": 0.015, "all methods": {"on_each_member's_sign": {"agree": 3, "disagree": 0}, "on_each_pair's_order": {"agree": 3, "disagree": 0}}, "r²SCAN against r²SCAN+rVV10": {"on_each_member's_sign": {"agree": 3, "disagree": 0}, "on_each_pair's_order": {"agree": 3, "disagree": 0}, "mean_difference": 0.217, "mean_absolute_difference_as_percent_of_the_mean_size": 13.5, "mean_absolute_difference_in_changes_between_members_as_percent_of_their_mean_size": 22.2}, "PBEsol against r²SCAN+rVV10": {"on_each_member's_sign": {"agree": 3, "disagree": 0}, "on_each_pair's_order": {"agree": 3, "disagree": 0}, "mean_difference": 0.12, "mean_absolute_difference_as_percent_of_the_mean_size": 7.5, "mean_absolute_difference_in_changes_between_members_as_percent_of_their_mean_size": 11.1}, "LDA against r²SCAN+rVV10": {"on_each_member's_sign": {"agree": 3, "disagree": 0}, "on_each_pair's_order": {"agree": 3, "disagree": 0}, "mean_difference": -0.113, "mean_absolute_difference_as_percent_of_the_mean_size": 7.0, "mean_absolute_difference_in_changes_between_members_as_percent_of_their_mean_size": 16.7}, "HSE06 against r²SCAN+rVV10": {"on_each_member's_sign": {"agree": 3, "disagree": 0}, "on_each_pair's_order": {"agree": 3, "disagree": 0}, "mean_difference": 0.347, "mean_absolute_difference_as_percent_of_the_mean_size": 21.5, "mean_absolute_difference_in_changes_between_members_as_percent_of_their_mean_size": 38.9}}}, {"quantity": "the polar phase's d33 with its plane clamped, in pm/V", "methods_and_checks": ["DFT, for one domain at 0 K, from structures that the learned potential PET-MAD proposed. Each functional has its own relaxations. Signs are for an axis along the polarisation, as counted from the fluorite structure. This quantity wasn't checked against measurements in HfO2 or ZrO2."], "members": [{"member": "n = 0 (Zr30Y2O63)", "r²SCAN+rVV10": -4.12, "r²SCAN": -3.52, "PBEsol": -3.9, "LDA": -4.4, "HSE06": -3.09}, {"member": "n = 1 (Zr30Y2O62)", "r²SCAN+rVV10": -4.47, "r²SCAN": -3.75, "PBEsol": -4.23, "LDA": -4.7, "HSE06": -3.17}, {"member": "n = 2 (Zr30Y2O61)", "r²SCAN+rVV10": -4.96, "r²SCAN": -4.29, "PBEsol": -4.8, "LDA": -5.43, "HSE06": -3.76}], "agreement": {"margin": 0.05, "all methods": {"on_each_member's_sign": {"agree": 3, "disagree": 0}, "on_each_pair's_order": {"agree": 3, "disagree": 0}}, "r²SCAN against r²SCAN+rVV10": {"on_each_member's_sign": {"agree": 3, "disagree": 0}, "on_each_pair's_order": {"agree": 3, "disagree": 0}, "mean_difference": 0.663, "mean_absolute_difference_as_percent_of_the_mean_size": 14.7, "mean_absolute_difference_in_changes_between_members_as_percent_of_their_mean_size": 14.3}, "PBEsol against r²SCAN+rVV10": {"on_each_member's_sign": {"agree": 3, "disagree": 0}, "on_each_pair's_order": {"agree": 3, "disagree": 0}, "mean_difference": 0.207, "mean_absolute_difference_as_percent_of_the_mean_size": 4.6, "mean_absolute_difference_in_changes_between_members_as_percent_of_their_mean_size": 9.5}, "LDA against r²SCAN+rVV10": {"on_each_member's_sign": {"agree": 3, "disagree": 0}, "on_each_pair's_order": {"agree": 3, "disagree": 0}, "mean_difference": -0.327, "mean_absolute_difference_as_percent_of_the_mean_size": 7.2, "mean_absolute_difference_in_changes_between_members_as_percent_of_their_mean_size": 28.6}, "HSE06 against r²SCAN+rVV10": {"on_each_member's_sign": {"agree": 3, "disagree": 0}, "on_each_pair's_order": {"agree": 3, "disagree": 0}, "mean_difference": 1.18, "mean_absolute_difference_as_percent_of_the_mean_size": 26.1, "mean_absolute_difference_in_changes_between_members_as_percent_of_their_mean_size": 32.1}}}, {"quantity": "the tetragonal phase's mean static permittivity", "methods_and_checks": ["DFT, for one domain at 0 K, from structures that the learned potential PET-MAD proposed. Each functional has its own relaxations. Against measurements, the static permittivity of stress-free cells in r²SCAN+rVV10 had errors of −31 to +145% (8 values) in HfO2 and its alloys and −11 to +27% (6 values) in ZrO2 and its alloys."], "members": [{"member": "n = 0 (Zr30Y2O63)", "r²SCAN+rVV10": 40.9, "r²SCAN": 46.6, "PBEsol": 43.3, "LDA": 35.7, "HSE06": 43.4}, {"member": "n = 1 (Zr30Y2O62)", "r²SCAN+rVV10": 38.9, "r²SCAN": 43.0, "PBEsol": 41.5, "LDA": 35.2, "HSE06": 40.7}, {"member": "n = 2 (Zr30Y2O61)", "r²SCAN+rVV10": 39.7, "r²SCAN": 43.3, "PBEsol": 42.5, "LDA": 36.5, "HSE06": 41.1}], "agreement": {"margin": 0.4, "all methods": {"on_each_member's_sign": {"agree": 3, "disagree": 0}, "on_each_pair's_order": {"agree": 1, "disagree": 1, "too_close_to_tell": 1}}, "r²SCAN against r²SCAN+rVV10": {"on_each_member's_sign": {"agree": 3, "disagree": 0}, "on_each_pair's_order": {"agree": 2, "disagree": 0, "too_close_to_tell": 1}, "mean_difference": 4.47, "mean_absolute_difference_as_percent_of_the_mean_size": 11.2, "mean_absolute_difference_in_changes_between_members_as_percent_of_their_mean_size": 105.0}, "PBEsol against r²SCAN+rVV10": {"on_each_member's_sign": {"agree": 3, "disagree": 0}, "on_each_pair's_order": {"agree": 3, "disagree": 0}, "mean_difference": 2.6, "mean_absolute_difference_as_percent_of_the_mean_size": 6.5, "mean_absolute_difference_in_changes_between_members_as_percent_of_their_mean_size": 20.0}, "LDA against r²SCAN+rVV10": {"on_each_member's_sign": {"agree": 3, "disagree": 0}, "on_each_pair's_order": {"agree": 2, "disagree": 1}, "mean_difference": -4.03, "mean_absolute_difference_as_percent_of_the_mean_size": 10.1, "mean_absolute_difference_in_changes_between_members_as_percent_of_their_mean_size": 100.0}, "HSE06 against r²SCAN+rVV10": {"on_each_member's_sign": {"agree": 3, "disagree": 0}, "on_each_pair's_order": {"agree": 2, "disagree": 0, "too_close_to_tell": 1}, "mean_difference": 1.9, "mean_absolute_difference_as_percent_of_the_mean_size": 4.8, "mean_absolute_difference_in_changes_between_members_as_percent_of_their_mean_size": 55.0}}}, {"quantity": "the monoclinic phase's mean static permittivity", "methods_and_checks": ["DFT, for one domain at 0 K, from structures that the learned potential PET-MAD proposed. Each functional has its own relaxations. Against measurements, the static permittivity of stress-free cells in r²SCAN+rVV10 had errors of −31 to +145% (8 values) in HfO2 and its alloys and −11 to +27% (6 values) in ZrO2 and its alloys."], "members": [{"member": "n = 0 (Zr30Y2O63)", "r²SCAN+rVV10": 19.3, "r²SCAN": 19.7, "PBEsol": 20.2, "LDA": 19.0, "HSE06": 19.0}, {"member": "n = 1 (Zr30Y2O62)", "r²SCAN+rVV10": 19.4, "r²SCAN": 19.8, "PBEsol": 20.3, "LDA": 19.3, "HSE06": 19.0}, {"member": "n = 2 (Zr30Y2O61)", "r²SCAN+rVV10": 19.5, "r²SCAN": 19.8, "PBEsol": 20.5, "LDA": 19.6, "HSE06": 18.9}], "agreement": {"margin": 0.2, "all methods": {"on_each_member's_sign": {"agree": 3, "disagree": 0}, "on_each_pair's_order": {"agree": 0, "disagree": 0, "too_close_to_tell": 3}}, "r²SCAN against r²SCAN+rVV10": {"on_each_member's_sign": {"agree": 3, "disagree": 0}, "on_each_pair's_order": {"agree": 0, "disagree": 0, "too_close_to_tell": 3}, "mean_difference": 0.367, "mean_absolute_difference_as_percent_of_the_mean_size": 1.9, "mean_absolute_difference_in_changes_between_members_as_percent_of_their_mean_size": null}, "PBEsol against r²SCAN+rVV10": {"on_each_member's_sign": {"agree": 3, "disagree": 0}, "on_each_pair's_order": {"agree": 0, "disagree": 0, "too_close_to_tell": 3}, "mean_difference": 0.933, "mean_absolute_difference_as_percent_of_the_mean_size": 4.8, "mean_absolute_difference_in_changes_between_members_as_percent_of_their_mean_size": null}, "LDA against r²SCAN+rVV10": {"on_each_member's_sign": {"agree": 3, "disagree": 0}, "on_each_pair's_order": {"agree": 0, "disagree": 0, "too_close_to_tell": 3}, "mean_difference": -0.1, "mean_absolute_difference_as_percent_of_the_mean_size": 0.9, "mean_absolute_difference_in_changes_between_members_as_percent_of_their_mean_size": null}, "HSE06 against r²SCAN+rVV10": {"on_each_member's_sign": {"agree": 3, "disagree": 0}, "on_each_pair's_order": {"agree": 0, "disagree": 0, "too_close_to_tell": 3}, "mean_difference": -0.433, "mean_absolute_difference_as_percent_of_the_mean_size": 2.2, "mean_absolute_difference_in_changes_between_members_as_percent_of_their_mean_size": null}}}]}